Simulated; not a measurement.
{"material": "amorphous Hf₅₅Al₂₇Si₁₈ oxide", "family": "amorphous high-κ oxides", "design": {"base": "Hf", "second": "Si", "second_percent": 18, "third": "Al", "third_percent": 27, "fourth": null, "fourth_percent": 0, "nitrogen": 0}, "nominal_atomic_percent": {"Al": 9.42, "Hf": 19.2, "O": 65.1, "Si": 6.28}, "method": "One cell of this glass, which learned potentials quenched from the melt and DFT then relaxed. One cell's values scatter about the glass's. Springs kept the hot anions from pairing. So fast a quench leaves more disorder than a real glass has, and the composition may really crystallise or unmix. VASP then calculated the cells in r²SCAN+rVV10 at one k-point, without spin. A cell counts as relaxed if no force is over 0.15 eV/Å. A learned potential proposes how the ions follow a strain or a field, and directions in which it slides are pinned. That can leave one cell's modulus a fifth too high. The moduli are Voigt's averages, an upper bound. Neighbours are counted within 1.32 times the cation's usual distance to its three nearest anions, and their means are over the cations. The mean bond length averages each kind of bond's median. The formation energy is from the elements' crystals and molecules, whose runs had their own cutoff and k-meshes, with no correction. The electrons' responses are plain r²SCAN's. The spectrum is of independent electrons on a finer mesh, with the empty bands raised by HSE06's shift. Tauc's line is fitted where α is 30,000 to 200,000 per cm, and no gap is given where it ends well below the cells' lowest transitions. The index is at 633 nm, from ε∞ in a finite field, with that spectrum's dispersion.", "check_against_measurements": {"summary": "Against measurements on dense films and bulk glasses of oxides and oxynitrides, this method's mean error, and its root-mean-square error in a change, were: density 1% low and 5% (45 cases); Young's modulus 18% low and 21% (29 cases); index 1% high and 3% (34 cases); dielectric constant κ 3% low and 37% (76 cases); Tauc gap 13% low and 23% (31 cases, and 1 with no value). Over amorphous materials of all sorts, they were 1% high and 2% for 50 bond lengths, and 1% high and 13% for 53 coordination numbers. No formation energy or thermal conductivity was compared.", "properties": {"density": {"bar": "met", "least_change_taken_as_resolved": "12%"}, "Young's modulus": {"bar": "missed, with an error in a change of 21% (23% among films), against a bar of 11% and 64% for predicting no change", "least_change_taken_as_resolved": "26%"}, "refractive index": {"bar": "missed, with an error in a change of 4.1% among films, against a bar of 3.5% and 19% for predicting no change", "least_change_taken_as_resolved": "7%"}, "dielectric constant κ": {"bar": "missed, with an error in a change of 37% (45% among films), against a bar of 15% and 90% for predicting no change", "least_change_taken_as_resolved": "57%"}, "Tauc gap": {"bar": "missed, with an error in a change of 23%, against a bar of 9% and 39% for predicting no change", "least_change_taken_as_resolved": "26%"}, "mean bond length": {"bar": "missed, with an error in a change of 2.7% among films, against a bar of 2% and 22% for predicting no change", "least_change_taken_as_resolved": "4%"}, "mean coordination number": {"bar": "missed, with an error in a change of 13% (15% among films), against a bar of 10% and 69% for predicting no change", "least_change_taken_as_resolved": "17%"}}}, "atoms_in_the_cell": {"Al": 10, "Hf": 19, "O": 65, "Si": 6}, "density_g_per_cm3": 6.656, "youngs_modulus_gpa": 147.819, "mean_coordination": 5.486, "mean_bond_length_angstrom": 1.972, "formation_energy_ev_per_atom": -3.449, "bulk_modulus_gpa": 122.436, "shear_modulus_gpa": 56.907, "failures": [], "structure_from_the_learned_potential": {"cubic_cell_side_angstrom": 10.688, "positions_angstrom": {"Al": [[5.012, 2.945, 1.646], [9.385, 6.418, 1.199], [2.104, 0.406, 6.293], [10.458, 7.673, 4.025], [3.725, 2.514, 4.614], [3.09, 10.157, 3.082], [10.279, 7.37, 9.156], [1.393, 10.037, 8.948], [2.796, 6.385, 9.013], [2.901, 1.663, 10.054]], "Hf": [[10.253, 5.052, 6.537], [0.089, 4.118, 9.824], [7.489, 6.351, 7.879], [1.376, 4.831, 3.97], [7.359, 9.123, 10.31], [3.842, 8.838, 0.132], [7.179, 3.396, 5.889], [1.605, 6.985, 1.478], [1.603, 2.807, 1.725], [5.497, 3.952, 9.162], [7.949, 5.786, 4.048], [5.424, 0.544, 5.452], [6.486, 6.13, 0.881], [0.365, 0.658, 3.816], [8.375, 9.712, 3.408], [4.882, 8.943, 7.685], [10.237, 1.768, 7.461], [8.995, 2.984, 2.419], [2.587, 3.741, 7.598]], "O": [[3.958, 5.199, 8.139], [9.627, 5.646, 8.403], [5.986, 7.395, 7.242], [1.186, 6.978, 8.061], [1.31, 0.975, 8.167], [7.396, 1.355, 5.917], [1.677, 7.081, 3.752], [9.081, 0.957, 3.046], [1.871, 5.04, 1.993], [5.472, 4.281, 0.574], [1.616, 4.874, 5.974], [9.222, 3.312, 6.389], [10.459, 7.183, 2.269], [8.597, 9.784, 5.358], [3.932, 10.46, 6.619], [1.708, 0.846, 2.316], [6.665, 5.7, 9.614], [3.522, 2.363, 0.936], [2.823, 10.546, 9.961], [5.267, 2.564, 5.583], [3.938, 8.671, 3.903], [8.09, 2.527, 0.782], [1.337, 2.459, 10.392], [8.319, 5.234, 1.953], [8.363, 5.827, 6.078], [1.487, 9.481, 7.205], [0.16, 2.88, 3.359], [8.11, 0.23, 10.113], [6.619, 2.322, 9.348], [6.489, 10.016, 6.856], [6.157, 5.132, 5.102], [0.548, 3.56, 7.8], [0.362, 8.878, 9.703], [8.487, 7.944, 8.871], [0.366, 1.102, 5.766], [9.324, 2.541, 9.239], [5.552, 7.81, 0.537], [10.405, 9.425, 3.494], [0.114, 7.552, 5.82], [10.149, 5.459, 4.341], [10.628, 6.261, 10.623], [5.574, 9.576, 9.461], [8.093, 7.448, 0.684], [4.866, 3.751, 3.239], [2.849, 7.599, 6.079], [4.484, 10.183, 1.734], [6.041, 1.609, 1.988], [4.088, 0.905, 3.948], [2.505, 3.231, 3.655], [6.718, 4.341, 7.579], [3.739, 5.922, 4.249], [2.784, 2.224, 6.165], [3.812, 2.65, 8.87], [7.921, 3.681, 3.989], [7.154, 9.824, 1.63], [3.465, 8.105, 8.786], [2.46, 8.792, 1.712], [8.544, 7.666, 3.798], [2.98, 6.874, 0.049], [6.056, 6.157, 2.914], [6.368, 10.388, 3.826], [1.878, 4.851, 9.356], [1.997, 10.339, 4.59], [9.0, 0.227, 7.692], [10.428, 3.749, 1.084]], "Si": [[5.139, 5.208, 3.86], [8.018, 1.849, 10.022], [5.914, 0.054, 2.252], [7.968, 10.615, 6.538], [1.383, 7.936, 6.742], [3.135, 7.457, 4.482]]}}, "structure_relaxed_by_dft": {"cubic_cell_side_angstrom": 10.67, "positions_angstrom": {"Al": [[5.007, 2.944, 1.647], [9.364, 6.403, 1.198], [2.101, 0.411, 6.289], [10.436, 7.651, 4.019], [3.728, 2.507, 4.599], [3.079, 10.144, 3.073], [10.259, 7.36, 9.147], [1.395, 10.028, 8.938], [2.792, 6.376, 8.999], [2.906, 1.662, 10.025]], "Hf": [[10.234, 5.044, 6.53], [0.081, 4.113, 9.806], [7.476, 6.331, 7.872], [1.35, 4.795, 3.956], [7.344, 9.108, 10.289], [3.836, 8.824, 0.137], [7.167, 3.389, 5.884], [1.593, 6.981, 1.477], [1.61, 2.804, 1.713], [5.488, 3.953, 9.152], [7.929, 5.78, 4.048], [5.421, 0.537, 5.447], [6.482, 6.119, 0.886], [0.368, 0.656, 3.809], [8.374, 9.687, 3.375], [4.876, 8.936, 7.68], [10.224, 1.766, 7.454], [8.975, 2.972, 2.418], [2.581, 3.738, 7.582]], "O": [[3.952, 5.197, 8.117], [9.603, 5.634, 8.398], [5.97, 7.378, 7.246], [1.173, 6.962, 8.051], [1.34, 0.987, 8.147], [7.379, 1.35, 5.925], [1.665, 7.07, 3.743], [9.087, 0.959, 3.012], [1.857, 5.027, 1.985], [5.458, 4.279, 0.573], [1.605, 4.863, 5.955], [9.21, 3.297, 6.388], [10.433, 7.152, 2.274], [8.613, 9.801, 5.322], [3.92, 10.442, 6.612], [1.716, 0.839, 2.315], [6.669, 5.683, 9.608], [3.522, 2.357, 0.93], [2.827, 10.531, 9.946], [5.261, 2.564, 5.574], [3.941, 8.654, 3.895], [8.05, 2.547, 0.778], [1.346, 2.462, 10.358], [8.295, 5.22, 1.941], [8.344, 5.804, 6.073], [1.462, 9.472, 7.197], [0.169, 2.898, 3.366], [8.1, 0.234, 10.097], [6.592, 2.307, 9.32], [6.49, 9.973, 6.829], [6.145, 5.128, 5.103], [0.55, 3.559, 7.79], [0.375, 8.856, 9.707], [8.478, 7.936, 8.853], [0.365, 1.118, 5.753], [9.302, 2.545, 9.222], [5.553, 7.801, 0.518], [10.401, 9.401, 3.47], [0.096, 7.534, 5.814], [10.114, 5.466, 4.331], [10.608, 6.245, 10.607], [5.56, 9.578, 9.447], [8.082, 7.444, 0.691], [4.859, 3.743, 3.238], [2.828, 7.589, 6.069], [4.479, 10.165, 1.727], [6.037, 1.611, 1.996], [4.091, 0.894, 3.942], [2.512, 3.215, 3.636], [6.708, 4.339, 7.574], [3.722, 5.906, 4.253], [2.775, 2.222, 6.143], [3.812, 2.651, 8.849], [7.921, 3.681, 3.996], [7.144, 9.812, 1.614], [3.448, 8.094, 8.773], [2.449, 8.788, 1.717], [8.519, 7.659, 3.792], [2.979, 6.858, 0.055], [6.034, 6.151, 2.907], [6.371, 10.36, 3.821], [1.877, 4.846, 9.335], [1.991, 10.317, 4.591], [9.002, 0.212, 7.684], [10.404, 3.716, 1.08]], "Si": [[5.125, 5.202, 3.861], [7.994, 1.853, 10.007], [5.907, 0.052, 2.254], [7.969, 10.591, 6.526], [1.365, 7.926, 6.734], [3.122, 7.444, 4.473]]}}, "run_times": ["melt and quench on the learned potential PET-MAD-S 1.6 (with VASP's single points, to correct its pressure), 6 runs (98 to 103 atoms): 6,180 to 8,304 s each on 4 vCPUs (AMD EPYC, Intel Xeon).", "r²SCAN+rVV10 relaxation in VASP, 6 runs (98 to 103 atoms): 205 to 1,053 s each on 16 vCPUs (AMD EPYC, Intel Xeon).", "r²SCAN response to a field in VASP, 4 runs (98 to 103 atoms): 670 to 2,163 s each on 16 vCPUs (AMD EPYC, Intel Xeon).", "r²SCAN+rVV10 force constants in VASP, 4 runs (98 to 103 atoms): 436 to 2,237 s each on 16 vCPUs (AMD EPYC).", "r²SCAN+rVV10 elastic constants in VASP, 6 runs (98 to 103 atoms): 755 to 1,160 s each on 16 vCPUs (AMD EPYC, Intel Xeon).", "HSE06 levels in VASP, 4 runs (98 to 103 atoms): 125 to 277 s each on 16 vCPUs (AMD EPYC, Intel Xeon).", "r²SCAN optical spectrum in VASP, 4 runs (98 to 103 atoms): 457 to 801 s each on 16 vCPUs (AMD EPYC, Intel Xeon)."]}